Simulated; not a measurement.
{"material": "V₂AlC on BeTe(001)", "family": "metallic compounds on III–V and II–VI semiconductors", "design": {"semiconductor": "BeTe", "face": "(001)", "contact": "V2AlC"}, "name": "V₂AlC on BeTe(001)", "semiconductor": "BeTe", "semiconductor_face": "(001)", "contact": "V2AlC", "contact_structure": "MAX phase", "contact_space_group": "P6_3/mmc", "spin": "none, so any magnetic order is left out", "terminating_element": null, "segregated_element": null, "method": "Periodic cells of alternating semiconductor and contact, each with two interfaces and its own orientation of the contact, which takes the strain. The learned potential PET-MAD chose each cell's endings and arrangement. Our DFT code then relaxed all but the semiconductor's middle in r²SCAN (PAW, 480 eV). A barrier joins r²SCAN's Fermi level to the bulk's HSE06 band edges through the electrostatic potential in that middle, with spin–orbit coupling in the valence edge. It and the interface energy are means of the cell's two interfaces. The interface energy is against the bulk semiconductor and the strained contact, whose strain energy is the learned potential's, at the chemical potentials given, which are in the middle of any range that is left free, and against the pure element for any added atoms. That with no reservoir has each cell at the potentials that favour it least, of those that the two crystals allow. A relaxation has settled once its forces are under 0.12 eV/Å and the next step promises under 0.03 eV, or once they are under 0.35 eV/Å and two steps have gained under 0.03 eV.", "check_against_measurements": {"summary": "This method failed its comparison with measurements on such contacts. Against 47 published barriers of cleanly laid contacts on III–V crystals, nearly all pure metals and two on an antimony-covered face, it was 0.30 eV off (root mean square), and 0.19 eV too low on average. The difference between two contacts on one crystal was 0.22 eV off, which is worse than the 0.17 eV of predicting none, though the difference between two semiconductors under one metal did beat that. These compounds, the ordered alloys and interface energies are unchecked. So these values are this method's, and aren't known to be a real contact's.", "properties": {}}, "notes": ["with one cell, the barrier is that of the arrangement found, and another search could give a different one", "every interface is clean and at 0 K; the search lets the outer 3 to 4 Å of each crystal mix, which for a reactive metal can take up most or all of the contact, as that may be only 11 Å thick", "the search is short and can miss the lowest arrangement, and the barriers have no image lowering or band bending", "the k-mesh is shifted to leave out the zone's centre, so states at a band's very edge aren't sampled; a negative barrier means that the Fermi level lies in the band, and its size is rough", "VASP supplied the band edges' small steps from the k-mesh to the true extrema, and the spin–orbit shift", "the comparison with measurements above has no II–VI crystal; in a separate one, electron barriers on ZnS, ZnTe and CdTe were nearly 0.4 eV too low"], "caution": "Some of these results are doubtful; see the notes after them.", "electron_barrier_eV": 1.82, "hole_barrier_eV": 0.59, "hse06_band_gap_eV": 2.41, "interface_energy_J_per_m2": 1.0, "interface_energy_with_no_reservoir_J_per_m2": 2.17, "values_are": "means over the cells", "cells_without_a_result": 0, "barrier_standard_error_eV": 0.14, "barrier_standard_error_is": "from the 0.14 eV by which such a contact's cells usually scatter", "chemical_potentials_against_the_elements_eV": {"Be": -0.47, "Te": -0.47, "V": -0.41, "Al": -0.82, "C": -0.82}, "cells": [{"contact_face": "(0001)", "contact_strains_percent": [3.8, -0.1], "area_angstrom2": 112.1, "formula": "C60Al45Be55Te63V119", "electron_barrier_eV": 1.82, "hole_barrier_eV": 0.59, "interface_energy_J_per_m2": 1.0, "k_mesh": [4, 2, 1], "largest_force_eV_per_angstrom": 0.089, "relaxation_settled": true, "thickest_mixed_layer_angstrom": 0.5, "contact_atoms": 224, "contact_atoms_over_3.6_angstrom_from_the_semiconductors": 174, "structure_from_the_learned_potential": {"lattice_angstrom": [[4.002, 8.005, 0.0], [-12.007, 4.002, 0.0], [-0.152, -3.34, 48.919]], "species": ["V", "V", "V", "V", "V", "V", "V", "V", "V", "V", "V", "V", "V", "V", "V", "C", "C", "C", "C", "C", "C", "C", "C", "C", "C", "C", "C", "C", "C", "C", "V", "V", "V", "V", "V", "V", "V", "V", "V", "V", "V", "V", "V", "V", "V", "Te", "Te", "Te", "Te", "Te", "Te", "Te", "Be", "Be", "Be", "Be", "Be", "Be", "Te", "Te", "Te", "Te", "Te", "Te", "Te", "Be", "Be", "Be", "Be", "Be", "Be", "Be", "Te", "Te", "Te", "Te", "Te", "Te", "Te", "Be", "Be", "Be", "Be", "Be", "Be", "Be", "Te", "Te", "Te", "Te", "Te", "Te", "Te", "Be", "Be", "Be", "Be", "Be", "Be", "Be", "Te", "Te", "Te", "Te", "Te", "Te", "Te", "Be", "Be", "Be", "Be", "Be", "Be", "Be", "Te", "Te", "Te", "Te", "Te", "Te", "Te", "Be", "Be", "Be", "Be", "Be", "Be", "Be", "Te", "Te", "Te", "Te", "Te", "Te", "Te", "Be", "Be", "Be", "Be", "Be", "Be", "Be", "Te", "Te", "Te", "Te", "Te", "Te", "Te", "Be", "Be", "Be", "Be", "Be", "Be", "Te", "Te", "Te", "Te", "Te", "Te", "Te", "V", "V", "V", "V", "V", "V", "V", "V", "V", "V", "V", "V", "V", "V", "Be", "C", "C", "C", "C", "C", "C", "C", "C", "C", "C", "C", "C", "C", "C", "C", "V", "V", "V", "V", "V", "V", "V", "V", "V", "V", "V", "V", "V", "V", "V", "Al", "Al", "Al", "Al", "Al", "Al", "Al", "Al", "Al", "Al", "Al", "Al", "Al", "Al", "Al", "V", "V", "V", "V", "V", "V", "V", "V", "V", "V", "V", "V", "V", "V", "V", "C", "C", "C", "C", "C", "C", "C", "C", "C", "C", "C", "C", "C", "C", "C", "V", "V", "V", "V", "V", "V", "V", "V", "V", "V", "V", "V", "V", "V", "V", "Al", "Al", "Al", "Al", "Al", "Al", "Al", "Al", "Al", "Al", "Al", "Al", "Al", "Al", "Al", "V", "V", "V", "V", "V", "V", "V", "V", "V", "V", "V", "V", "V", "V", "V", "C", "C", "C", "C", "C", "C", "C", "C", "C", "C", "C", "C", "C", "C", "C", "V", "V", "V", "V", "V", "V", "V", "V", "V", "V", "V", "V", "V", "V", "V", "Al", "Al", "Al", "Al", "Al", "Al", "Al", "Al", "Al", "Al", "Al", "Al", "Al", "Al", "Al"], "cartesian_positions_angstrom": [[-4.241, 3.753, -15.809], [-7.443, 8.573, -15.813], [-5.844, 6.179, -15.813], [-7.178, 3.503, -15.81], [-4.487, 8.833, -15.81], [-6.106, 11.3, -15.8], [0.318, 1.677, -15.786], [2.948, 7.017, -15.773], [-8.8, 5.954, -15.778], [-1.296, 4.05, -15.767], [-2.884, 6.459, -15.767], [0.012, 6.739, -15.745], [-2.645, 1.349, -15.749], [1.644, 4.32, -15.744], [-1.581, 9.065, -15.73], [-6.012, 9.549, -14.719], [-5.758, 4.452, -14.716], [-8.936, 9.31, -14.7], [-2.836, 4.74, -14.681], [-4.173, 2.065, -14.682], [-8.691, 4.26, -14.691], [-4.439, 7.15, -14.688], [-7.348, 6.903, -14.676], [0.12, 5.058, -14.654], [-11.612, 4.013, -14.662], [-3.094, 9.811, -14.671], [-1.21, 2.36, -14.653], [1.436, 7.683, -14.6], [-10.269, 6.667, -14.586], [-1.52, 7.419, -14.548], [-7.52, 10.286, -13.692], [-4.613, 10.549, -13.679], [-4.362, 5.438, -13.665], [-7.264, 5.189, -13.665], [-5.938, 7.882, -13.619], [-2.781, 3.038, -13.599], [-1.098, 0.698, -13.578], [1.559, 5.983, -13.564], [-1.411, 5.695, -13.57], [-5.659, 2.774, -13.578], [0.19, 3.366, -13.562], [-10.198, 4.99, -13.539], [-3.132, 8.124, -13.487], [-8.768, 7.678, -13.487], [-0.074, 8.383, -13.467], [0.097, 1.792, -11.443], [-4.066, 2.19, -11.415], [-0.0, 6.392, -11.38], [-8.046, 6.003, -11.325], [-3.921, 6.298, -11.288], [-3.999, 9.866, -11.276], [-8.075, 9.638, -11.278], [-5.984, 2.086, -9.877], [-10.034, 5.882, -9.858], [-5.992, 6.098, -9.854], [-6.025, 9.865, -9.825], [2.007, 5.996, -9.763], [-2.002, 6.078, -9.734], [-1.98, 3.989, -8.614], [2.017, 8.051, -8.575], [1.935, 3.925, -8.5], [-5.98, 4.073, -8.513], [-10.024, 3.902, -8.497], [-1.95, 8.106, -8.446], [-6.015, 7.978, -8.375], [-3.9, 4.04, -7.125], [3.918, 7.972, -7.093], [-0.092, 4.012, -7.086], [-7.999, 3.998, -7.089], [0.107, 8.005, -7.073], [-8.077, 7.991, -7.04], [-3.958, 8.017, -7.022], [-0.009, 1.986, -5.679], [0.002, 6.004, -5.66], [-8.018, 5.984, -5.664], [-8.014, 9.992, -5.656], [-3.984, 2.027, -5.682], [-3.992, 6.006, -5.659], [-3.995, 10.023, -5.656], [-6.004, 10.006, -4.245], [-10.006, 6.004, -4.245], [-6.004, 2.001, -4.245], [-6.004, 6.004, -4.245], [2.001, 6.004, -4.245], [-2.001, 2.001, -4.245], [-2.001, 6.004, -4.245], [-10.006, 4.002, -2.83], [-10.006, 8.005, -2.83], [-6.004, 4.002, -2.83], [-6.004, 8.005, -2.83], [2.001, 8.005, -2.83], [-2.001, 4.002, -2.83], [-2.001, 8.005, -2.83], [-4.002, 8.005, -1.415], [-8.005, 4.002, -1.415], [0.0, 8.005, -1.415], [-4.002, 4.002, -1.415], [-8.005, 8.005, -1.415], [4.002, 8.005, -1.415], [0.0, 4.002, -1.415], [-4.002, 10.006, 0.0], [-8.005, 6.004, 0.0], [-4.002, 2.001, 0.0], [-4.002, 6.004, 0.0], [-8.005, 10.006, 0.0], [0.0, 2.001, 0.0], [0.0, 6.004, 0.0], [-2.001, 6.004, 1.415], [-2.001, 10.006, 1.415], [2.001, 6.004, 1.415], [-2.001, 2.001, 1.415], [-6.004, 6.004, 1.415], [-6.004, 10.006, 1.415], [-10.006, 6.004, 1.415], [-2.001, 8.005, 2.83], [-6.004, 4.002, 2.83], [2.001, 8.005, 2.83], [-2.001, 4.002, 2.83], [-6.004, 8.005, 2.83], [-10.006, 4.002, 2.83], [-10.006, 8.005, 2.83], [0.0, 4.002, 4.245], [0.0, 8.005, 4.245], [-8.005, 8.005, 4.245], [4.002, 8.005, 4.245], [-4.002, 4.002, 4.245], [-4.002, 8.005, 4.245], [-8.005, 4.002, 4.245], [0.018, 6.016, 5.659], [-4.004, 1.993, 5.665], [-7.996, 9.997, 5.664], [0.007, 2.011, 5.656], [-4.01, 6.004, 5.655], [-4.016, 9.998, 5.663], [-8.023, 6.001, 5.672], [-1.996, 6.058, 7.026], [-2.022, 9.974, 7.051], [-1.984, 2.016, 7.046], [-6.015, 6.033, 7.083], [2.019, 5.944, 7.09], [-10.026, 6.097, 7.117], [-6.008, 9.911, 7.116], [-2.012, 4.063, 8.427], [-6.015, 3.944, 8.476], [2.071, 8.016, 8.473], [-10.035, 4.012, 8.475], [-6.103, 7.936, 8.538], [-2.011, 8.011, 8.538], [-9.937, 8.048, 8.586], [0.009, 4.139, 9.709], [-3.982, 4.001, 9.811], [0.081, 8.119, 9.802], [-8.054, 3.835, 9.814], [-4.13, 7.877, 9.828], [0.035, 0.099, 9.954], [-4.318, 9.863, 11.268], [-3.607, 2.057, 11.278], [0.1, 2.215, 11.317], [-0.095, 6.254, 11.361], [-4.186, 5.83, 11.408], [-8.014, 10.136, 11.433], [-7.838, 5.581, 11.488], [-1.594, 2.366, 13.498], [-6.278, 9.664, 13.492], [-11.986, 4.032, 13.487], [-6.078, 4.679, 13.504], [1.05, 7.731, 13.563], [-1.777, 7.395, 13.58], [-9.301, 9.357, 13.581], [-8.985, 4.309, 13.582], [-10.629, 6.658, 13.6], [-3.152, 4.866, 13.654], [-7.754, 6.957, 13.656], [-0.234, 5.07, 13.668], [-4.512, 2.121, 13.682], [-3.427, 9.866, 13.681], [-4.738, 7.222, 14.047], [-6.462, 11.307, 14.579], [2.621, 7.048, 14.606], [-7.759, 8.696, 14.626], [-4.578, 3.864, 14.636], [-7.491, 3.6, 14.627], [-6.178, 6.275, 14.64], [-0.052, 1.699, 14.653], [-1.65, 4.058, 14.66], [-4.83, 8.901, 14.659], [-1.908, 9.117, 14.679], [-2.989, 1.418, 14.687], [-3.218, 6.513, 14.693], [1.289, 4.347, 14.687], [-9.115, 5.953, 14.71], [-0.298, 6.755, 14.729], [-1.449, 0.714, 15.745], [-6.258, 7.968, 15.753], [-7.851, 10.349, 15.749], [-10.54, 4.956, 15.754], [-5.99, 2.899, 15.763], [-3.058, 3.126, 15.785], [-4.676, 5.537, 15.785], [-4.953, 10.62, 15.776], [-0.143, 3.36, 15.785], [-9.183, 7.677, 15.788], [1.242, 6.051, 15.79], [-3.321, 8.18, 15.801], [-7.577, 5.244, 15.803], [-0.396, 8.441, 15.812], [-1.712, 5.76, 15.825], [-11.938, 4.013, 17.93], [-10.601, 6.67, 17.936], [-1.535, 2.402, 17.938], [-4.471, 2.152, 17.945], [-9.254, 9.36, 17.941], [-0.183, 5.068, 17.951], [-3.14, 4.81, 17.945], [-6.061, 4.551, 17.943], [-9.009, 4.28, 17.94], [1.153, 7.749, 17.942], [-1.802, 7.476, 17.953], [-4.742, 7.222, 17.944], [-7.655, 6.961, 17.938], [-3.401, 9.896, 17.934], [-6.335, 9.628, 17.93], [-1.453, 0.715, 20.101], [-0.119, 3.381, 20.098], [-3.056, 3.117, 20.099], [-5.992, 2.852, 20.098], [1.217, 6.053, 20.099], [-1.72, 5.784, 20.098], [-4.657, 5.522, 20.101], [-7.593, 5.256, 20.096], [-10.528, 4.986, 20.099], [-0.386, 8.455, 20.097], [-3.324, 8.191, 20.097], [-6.258, 7.925, 20.099], [-9.192, 7.655, 20.095], [-4.924, 10.592, 20.097], [-7.857, 10.325, 20.099], [-0.036, 1.694, 21.202], [1.299, 4.363, 21.199], [-1.637, 4.095, 21.2], [-4.573, 3.83, 21.2], [2.633, 7.032, 21.202], [-0.303, 6.764, 21.198], [-3.238, 6.499, 21.198], [-6.174, 6.234, 21.199], [-9.109, 5.966, 21.198], [-2.971, 1.428, 21.201], [-1.904, 9.167, 21.198], [-4.84, 8.902, 21.2], [-7.775, 8.634, 21.2], [-7.508, 3.565, 21.199], [-6.44, 11.302, 21.201], [-11.957, 4.007, 22.304], [-10.623, 6.676, 22.302], [-1.552, 2.406, 22.303], [-4.488, 2.139, 22.301], [-9.289, 9.343, 22.302], [-0.217, 5.074, 22.301], [-3.153, 4.808, 22.301], [-6.089, 4.542, 22.301], [-9.022, 4.275, 22.302], [1.116, 7.742, 22.302], [-1.819, 7.476, 22.3], [-4.754, 7.21, 22.301], [-7.69, 6.943, 22.301], [-3.42, 9.878, 22.301], [-6.354, 9.612, 22.303], [-1.482, 0.713, 24.458], [-0.147, 3.382, 24.457], [-3.083, 3.114, 24.457], [-6.017, 2.848, 24.457], [1.187, 6.05, 24.457], [-1.748, 5.783, 24.456], [-4.683, 5.517, 24.457], [-7.618, 5.251, 24.458], [-10.553, 4.984, 24.458], [-0.414, 8.451, 24.457], [-3.348, 8.185, 24.457], [-6.284, 7.918, 24.458], [-9.219, 7.651, 24.458], [-4.949, 10.587, 24.458], [-7.885, 10.319, 24.458], [-11.963, 4.006, 26.616], [-10.628, 6.674, 26.616], [-1.556, 2.402, 26.616], [-4.49, 2.135, 26.616], [-9.294, 9.342, 26.617], [-0.221, 5.071, 26.615], [-3.156, 4.804, 26.614], [-6.091, 4.538, 26.616], [-9.027, 4.274, 26.616], [1.112, 7.74, 26.616], [-1.822, 7.473, 26.616], [-4.758, 7.207, 26.616], [-7.693, 6.941, 26.617], [-3.422, 9.874, 26.616], [-6.359, 9.609, 26.616], [-0.04, 1.696, 27.719], [1.294, 4.363, 27.719], [-1.639, 4.094, 27.717], [-4.574, 3.827, 27.718], [2.628, 7.032, 27.72], [-0.305, 6.763, 27.719], [-3.24, 6.496, 27.718], [-6.176, 6.231, 27.72], [-9.112, 5.966, 27.72], [-2.974, 1.425, 27.72], [-1.906, 9.163, 27.72], [-4.842, 8.899, 27.719], [-7.778, 8.634, 27.721], [-7.509, 3.563, 27.719], [-6.444, 11.303, 27.719], [-1.456, 0.716, 28.823], [-0.121, 3.384, 28.822], [-3.054, 3.115, 28.819], [-5.99, 2.847, 28.82], [1.212, 6.05, 28.821], [-1.721, 5.781, 28.817], [-4.656, 5.517, 28.818], [-7.594, 5.254, 28.82], [-10.53, 4.99, 28.82], [-0.388, 8.45, 28.824], [-3.322, 8.185, 28.82], [-6.26, 7.922, 28.82], [-9.196, 7.655, 28.824], [-4.924, 10.59, 28.816], [-7.86, 10.325, 28.821], [-11.928, 4.021, 30.98], [-10.611, 6.683, 30.992], [-1.528, 2.41, 30.985], [-4.456, 2.137, 30.972], [-9.272, 9.352, 30.982], [-0.2, 5.07, 30.989], [-3.116, 4.801, 30.976], [-6.065, 4.538, 30.962], [-9.014, 4.279, 30.972], [1.148, 7.729, 30.979], [-1.802, 7.451, 30.975], [-4.737, 7.208, 30.964], [-7.675, 6.956, 30.972], [-3.408, 9.879, 30.969], [-6.332, 9.629, 30.971]]}, "structure_relaxed_in_r2scan": {"lattice_angstrom": [[4.002, 8.005, 0.0], [-12.007, 4.002, 0.0], [-0.19, -3.341, 48.806]], "species": ["V", "V", "V", "V", "V", "V", "V", "V", "V", "V", "V", "V", "V", "V", "V", "C", "C", "C", "C", "C", "C", "C", "C", "C", "C", "C", "C", "C", "C", "C", "V", "V", "V", "V", "V", "V", "V", "V", "V", "V", "V", "V", "V", "V", "V", "Te", "Te", "Te", "Te", "Te", "Te", "Te", "Be", "Be", "Be", "Be", "Be", "Be", "Te", "Te", "Te", "Te", "Te", "Te", "Te", "Be", "Be", "Be", "Be", "Be", "Be", "Be", "Te", "Te", "Te", "Te", "Te", "Te", "Te", "Be", "Be", "Be", "Be", "Be", "Be", "Be", "Te", "Te", "Te", "Te", "Te", "Te", "Te", "Be", "Be", "Be", "Be", "Be", "Be", "Be", "Te", "Te", "Te", "Te", "Te", "Te", "Te", "Be", "Be", "Be", "Be", "Be", "Be", "Be", "Te", "Te", "Te", "Te", "Te", "Te", "Te", "Be", "Be", "Be", "Be", "Be", "Be", "Be", "Te", "Te", "Te", "Te", "Te", "Te", "Te", "Be", "Be", "Be", "Be", "Be", "Be", "Be", "Te", "Te", "Te", "Te", "Te", "Te", "Te", "Be", "Be", "Be", "Be", "Be", "Be", "Te", "Te", "Te", "Te", "Te", "Te", "Te", "V", "V", "V", "V", "V", "V", "V", "V", "V", "V", "V", "V", "V", "V", "Be", "C", "C", "C", "C", "C", "C", "C", "C", "C", "C", "C", "C", "C", "C", "C", "V", "V", "V", "V", "V", "V", "V", "V", "V", "V", "V", "V", "V", "V", "V", "Al", "Al", "Al", "Al", "Al", "Al", "Al", "Al", "Al", "Al", "Al", "Al", "Al", "Al", "Al", "V", "V", "V", "V", "V", "V", "V", "V", "V", "V", "V", "V", "V", "V", "V", "C", "C", "C", "C", "C", "C", "C", "C", "C", "C", "C", "C", "C", "C", "C", "V", "V", "V", "V", "V", "V", "V", "V", "V", "V", "V", "V", "V", "V", "V", "Al", "Al", "Al", "Al", "Al", "Al", "Al", "Al", "Al", "Al", "Al", "Al", "Al", "Al", "Al", "V", "V", "V", "V", "V", "V", "V", "V", "V", "V", "V", "V", "V", "V", "V", "C", "C", "C", "C", "C", "C", "C", "C", "C", "C", "C", "C", "C", "C", "C", "V", "V", "V", "V", "V", "V", "V", "V", "V", "V", "V", "V", "V", "V", "V", "Al", "Al", "Al", "Al", "Al", "Al", "Al", "Al", "Al", "Al", "Al", "Al", "Al", "Al", "Al"], "cartesian_positions_angstrom": [[-4.204, 3.762, -15.769], [-7.396, 8.589, -15.764], [-5.802, 6.189, -15.777], [-7.13, 3.507, -15.778], [-4.46, 8.848, -15.769], [-6.056, 11.301, -15.755], [0.362, 1.689, -15.732], [3.004, 7.018, -15.747], [-8.746, 5.956, -15.731], [-1.253, 4.059, -15.745], [-2.852, 6.46, -15.746], [0.074, 6.752, -15.695], [-2.602, 1.369, -15.727], [1.692, 4.336, -15.703], [-1.536, 9.083, -15.715], [-5.971, 9.566, -14.646], [-5.714, 4.47, -14.675], [-8.886, 9.32, -14.667], [-2.79, 4.737, -14.653], [-4.134, 2.077, -14.655], [-8.643, 4.26, -14.665], [-4.397, 7.159, -14.669], [-7.301, 6.916, -14.632], [0.166, 5.07, -14.626], [-11.566, 4.016, -14.643], [-3.055, 9.806, -14.638], [-1.172, 2.369, -14.621], [1.489, 7.698, -14.576], [-10.232, 6.674, -14.539], [-1.476, 7.437, -14.533], [-7.497, 10.315, -13.667], [-4.562, 10.57, -13.659], [-4.316, 5.457, -13.667], [-7.225, 5.191, -13.665], [-5.885, 7.867, -13.608], [-2.729, 3.049, -13.597], [-1.075, 0.685, -13.601], [1.63, 5.999, -13.547], [-1.386, 5.702, -13.605], [-5.647, 2.784, -13.592], [0.201, 3.395, -13.567], [-10.154, 4.977, -13.524], [-3.079, 8.118, -13.513], [-8.757, 7.675, -13.493], [-0.03, 8.411, -13.488], [0.044, 1.771, -11.449], [-4.057, 2.215, -11.427], [-0.036, 6.365, -11.392], [-8.156, 5.934, -11.341], [-4.052, 6.278, -11.247], [-3.972, 9.868, -11.239], [-8.13, 9.595, -11.278], [-5.969, 2.096, -9.875], [-10.112, 5.889, -9.849], [-6.058, 6.072, -9.851], [-6.033, 9.842, -9.871], [1.952, 5.996, -9.797], [-2.063, 6.098, -9.772], [-2.01, 4.017, -8.608], [1.999, 8.036, -8.566], [1.897, 3.933, -8.503], [-6.008, 4.066, -8.494], [-10.052, 3.889, -8.513], [-1.959, 8.105, -8.455], [-6.056, 7.974, -8.383], [-3.922, 4.047, -7.118], [3.908, 7.961, -7.094], [-0.116, 4.018, -7.087], [-8.029, 3.989, -7.089], [0.088, 7.999, -7.074], [-8.099, 7.99, -7.043], [-3.981, 8.012, -7.039], [-0.018, 1.987, -5.682], [-0.003, 6.004, -5.654], [-8.028, 5.982, -5.664], [-8.022, 9.99, -5.65], [-3.987, 2.026, -5.681], [-3.996, 6.01, -5.654], [-4.003, 10.016, -5.657], [-6.004, 10.006, -4.245], [-10.006, 6.004, -4.245], [-6.004, 2.001, -4.245], [-6.004, 6.004, -4.245], [2.001, 6.004, -4.245], [-2.001, 2.001, -4.245], [-2.001, 6.004, -4.245], [-10.006, 4.002, -2.83], [-10.006, 8.005, -2.83], [-6.004, 4.002, -2.83], [-6.004, 8.005, -2.83], [2.001, 8.005, -2.83], [-2.001, 4.002, -2.83], [-2.001, 8.005, -2.83], [-4.002, 8.005, -1.415], [-8.005, 4.002, -1.415], [0.0, 8.005, -1.415], [-4.002, 4.002, -1.415], [-8.005, 8.005, -1.415], [4.002, 8.005, -1.415], [0.0, 4.002, -1.415], [-4.002, 10.006, 0.0], [-8.005, 6.004, 0.0], [-4.002, 2.001, 0.0], [-4.002, 6.004, 0.0], [-8.005, 10.006, 0.0], [0.0, 2.001, 0.0], [0.0, 6.004, 0.0], [-2.001, 6.004, 1.415], [-2.001, 10.006, 1.415], [2.001, 6.004, 1.415], [-2.001, 2.001, 1.415], [-6.004, 6.004, 1.415], [-6.004, 10.006, 1.415], [-10.006, 6.004, 1.415], [-2.001, 8.005, 2.83], [-6.004, 4.002, 2.83], [2.001, 8.005, 2.83], [-2.001, 4.002, 2.83], [-6.004, 8.005, 2.83], [-10.006, 4.002, 2.83], [-10.006, 8.005, 2.83], [0.0, 4.002, 4.245], [0.0, 8.005, 4.245], [-8.005, 8.005, 4.245], [4.002, 8.005, 4.245], [-4.002, 4.002, 4.245], [-4.002, 8.005, 4.245], [-8.005, 4.002, 4.245], [0.006, 6.02, 5.664], [-4.007, 1.997, 5.674], [-8.01, 9.996, 5.672], [0.001, 2.012, 5.665], [-4.019, 6.002, 5.661], [-4.025, 10.006, 5.664], [-8.033, 6.005, 5.68], [-2.004, 6.059, 7.042], [-2.031, 9.99, 7.059], [-1.988, 2.022, 7.068], [-6.024, 6.032, 7.092], [1.999, 5.95, 7.104], [-10.04, 6.099, 7.137], [-6.017, 9.919, 7.117], [-2.02, 4.074, 8.465], [-6.03, 3.951, 8.504], [2.05, 8.019, 8.496], [-10.048, 4.012, 8.5], [-6.11, 7.946, 8.535], [-2.037, 8.029, 8.537], [-9.978, 8.057, 8.61], [-0.019, 4.146, 9.804], [-3.991, 4.012, 9.851], [0.046, 8.16, 9.822], [-8.07, 3.817, 9.857], [-4.147, 7.895, 9.852], [0.017, 0.071, 9.973], [-4.313, 9.852, 11.307], [-3.684, 2.076, 11.294], [0.069, 2.171, 11.366], [-0.173, 6.332, 11.388], [-4.192, 5.87, 11.434], [-8.033, 10.092, 11.477], [-7.874, 5.594, 11.522], [-1.586, 2.36, 13.552], [-6.299, 9.61, 13.558], [-11.967, 4.03, 13.547], [-6.092, 4.628, 13.557], [1.086, 7.718, 13.601], [-1.782, 7.392, 13.613], [-9.287, 9.341, 13.65], [-8.98, 4.309, 13.61], [-10.602, 6.646, 13.634], [-3.155, 4.855, 13.665], [-7.71, 6.968, 13.701], [-0.229, 5.061, 13.678], [-4.53, 2.137, 13.711], [-3.378, 9.885, 13.71], [-4.729, 7.225, 14.04], [-6.429, 11.287, 14.588], [2.639, 7.037, 14.638], [-7.754, 8.668, 14.685], [-4.564, 3.864, 14.663], [-7.493, 3.582, 14.672], [-6.161, 6.261, 14.651], [-0.037, 1.694, 14.668], [-1.638, 4.062, 14.654], [-4.804, 8.906, 14.672], [-1.894, 9.115, 14.702], [-2.979, 1.406, 14.675], [-3.209, 6.5, 14.694], [1.308, 4.337, 14.676], [-9.094, 5.952, 14.716], [-0.292, 6.741, 14.721], [-1.441, 0.716, 15.761], [-6.237, 7.95, 15.792], [-7.83, 10.338, 15.762], [-10.521, 4.955, 15.762], [-5.975, 2.892, 15.801], [-3.042, 3.115, 15.788], [-4.659, 5.533, 15.803], [-4.936, 10.618, 15.8], [-0.122, 3.367, 15.778], [-9.178, 7.657, 15.81], [1.243, 6.038, 15.795], [-3.311, 8.181, 15.817], [-7.565, 5.243, 15.812], [-0.382, 8.44, 15.801], [-1.706, 5.75, 15.82], [-11.913, 4.016, 17.934], [-10.584, 6.666, 17.941], [-1.513, 2.406, 17.942], [-4.446, 2.144, 17.947], [-9.229, 9.362, 17.945], [-0.161, 5.07, 17.948], [-3.116, 4.808, 17.945], [-6.039, 4.548, 17.953], [-8.986, 4.286, 17.947], [1.168, 7.746, 17.944], [-1.775, 7.476, 17.953], [-4.719, 7.225, 17.955], [-7.632, 6.956, 17.943], [-3.381, 9.898, 17.942], [-6.316, 9.629, 17.942], [-1.449, 0.717, 20.09], [-0.115, 3.382, 20.086], [-3.05, 3.117, 20.088], [-5.984, 2.852, 20.087], [1.223, 6.053, 20.086], [-1.713, 5.785, 20.086], [-4.647, 5.523, 20.091], [-7.585, 5.256, 20.086], [-10.522, 4.988, 20.088], [-0.38, 8.454, 20.088], [-3.316, 8.192, 20.087], [-6.252, 7.926, 20.092], [-9.186, 7.656, 20.084], [-4.916, 10.592, 20.089], [-7.852, 10.326, 20.089], [-0.034, 1.694, 21.189], [1.3, 4.362, 21.185], [-1.634, 4.095, 21.186], [-4.569, 3.83, 21.188], [2.634, 7.032, 21.188], [-0.3, 6.763, 21.185], [-3.234, 6.499, 21.187], [-6.171, 6.232, 21.187], [-9.106, 5.965, 21.185], [-2.968, 1.427, 21.188], [-1.9, 9.165, 21.188], [-4.836, 8.901, 21.189], [-7.773, 8.634, 21.188], [-7.503, 3.565, 21.187], [-6.436, 11.302, 21.188], [-11.96, 4.006, 22.288], [-10.626, 6.675, 22.286], [-1.554, 2.404, 22.288], [-4.488, 2.138, 22.287], [-9.293, 9.342, 22.287], [-0.219, 5.072, 22.286], [-3.154, 4.806, 22.286], [-6.09, 4.54, 22.287], [-9.025, 4.275, 22.287], [1.113, 7.74, 22.287], [-1.82, 7.473, 22.286], [-4.754, 7.209, 22.287], [-7.692, 6.942, 22.286], [-3.422, 9.877, 22.287], [-6.357, 9.611, 22.288], [-1.493, 0.709, 24.431], [-0.158, 3.378, 24.431], [-3.094, 3.111, 24.431], [-6.028, 2.845, 24.432], [1.176, 6.046, 24.432], [-1.758, 5.779, 24.431], [-4.693, 5.513, 24.432], [-7.629, 5.247, 24.432], [-10.564, 4.98, 24.432], [-0.425, 8.447, 24.432], [-3.36, 8.181, 24.432], [-6.295, 7.915, 24.432], [-9.23, 7.648, 24.432], [-4.96, 10.583, 24.432], [-7.897, 10.315, 24.433], [-11.963, 4.007, 26.576], [-10.628, 6.676, 26.576], [-1.556, 2.404, 26.576], [-4.49, 2.137, 26.577], [-9.294, 9.344, 26.578], [-0.22, 5.073, 26.575], [-3.157, 4.805, 26.575], [-6.092, 4.54, 26.577], [-9.027, 4.275, 26.576], [1.112, 7.741, 26.577], [-1.822, 7.474, 26.576], [-4.758, 7.209, 26.576], [-7.694, 6.944, 26.578], [-3.424, 9.876, 26.577], [-6.36, 9.611, 26.577], [-0.036, 1.696, 27.674], [1.298, 4.364, 27.676], [-1.636, 4.095, 27.673], [-4.571, 3.828, 27.674], [2.632, 7.033, 27.677], [-0.302, 6.763, 27.675], [-3.237, 6.497, 27.674], [-6.174, 6.232, 27.676], [-9.109, 5.967, 27.675], [-2.97, 1.426, 27.677], [-1.903, 9.164, 27.676], [-4.839, 8.901, 27.675], [-7.775, 8.636, 27.678], [-7.507, 3.564, 27.674], [-6.441, 11.303, 27.675], [-1.449, 0.719, 28.778], [-0.118, 3.385, 28.774], [-3.05, 3.117, 28.774], [-5.988, 2.851, 28.772], [1.218, 6.054, 28.777], [-1.717, 5.785, 28.769], [-4.652, 5.519, 28.77], [-7.591, 5.256, 28.773], [-10.523, 4.991, 28.772], [-0.383, 8.451, 28.776], [-3.32, 8.187, 28.774], [-6.255, 7.925, 28.775], [-9.191, 7.658, 28.778], [-4.92, 10.594, 28.771], [-7.856, 10.328, 28.776], [-11.905, 4.027, 30.919], [-10.595, 6.687, 30.924], [-1.505, 2.424, 30.92], [-4.442, 2.146, 30.903], [-9.246, 9.366, 30.919], [-0.177, 5.077, 30.921], [-3.105, 4.808, 30.909], [-6.05, 4.542, 30.896], [-8.994, 4.29, 30.911], [1.164, 7.741, 30.913], [-1.779, 7.459, 30.905], [-4.723, 7.21, 30.902], [-7.655, 6.956, 30.912], [-3.394, 9.889, 30.905], [-6.312, 9.633, 30.911]]}}], "notes_on_the_results": {"notes": ["in cell 1 the two interfaces together are rich in the semiconductor's anions, as the search could choose among a face's endings and add atoms; a real contact with fewer to draw on could have another barrier", "the search could add or remove atoms at the chemical potentials given, as if from a reservoir, and the interface energy includes what that gained; had the two crystals been their only source, with pure elements left over, the same cells would give 2.17 J/m², or less if those elements reacted in turn"]}, "run_times": ["structure search with the learned potential PET-MAD, 3 runs (216 to 342 atoms): 1,467 to 1,631 s each on 16 vCPUs (AMD EPYC).", "r²SCAN relaxation in our DFT code (342 atoms): 478 s on 60 vCPUs (AMD EPYC).", "r²SCAN single point in our DFT code (342 atoms): 1,203 s on 60 vCPUs (AMD EPYC)."]}